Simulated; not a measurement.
{"formula": "Na3LaSc2Se6", "space_group": "C2/m", "property": "effective masses", "method": {"name": "r²SCAN+rVV10 without spin–orbit coupling or phonons, as the bare bands' conductivity masses, averaged over each edge's carriers at 300 K", "program": "The DFT code and BoltzTraP2 26.3.1", "known_error": "In our tests against HSE06 with spin–orbit coupling, r²SCAN's mean masses were 8% off for the electrons of 12 semiconductors and 13% off for the holes of nine, which were mostly too light."}, "notes": ["A carrier's mass is the harmonic mean over directions.", "The distance to the next band is the least at one k-point, among the states within 0.1 eV of the edge.", "Coordinates of k are in the reciprocal axes of the conventional cell.", "The remaining notes are on the crystal's structure and ground state.", "The gap in r²SCAN+rVV10 is typically 20 to 30% too narrow, by our tests."], "values": {"electron_mass_mₑ": 0.75, "electron_masses_by_direction_mₑ": {"along b": 0.64, "at 6° from the normal to the bc plane": 0.7, "at 6° from c": 1.0}, "electron_density_of_states_mass_mₑ": 1.3, "effective_density_of_conduction_states_at_300_K_per_cm3": 3.9e+19, "conduction_bottom_at": "zone-boundary point k = (0, 1, 0)", "distance_to_the_next_conduction_band_eV": 0.22, "hole_mass_mₑ": 0.81, "hole_masses_by_direction_mₑ": {"along a": 0.56, "along b": 0.62, "normal to the ab plane": 3.4}, "hole_density_of_states_mass_mₑ": 1.4, "effective_density_of_valence_states_at_300_K_per_cm3": 4e+19, "valence_top_at": "Γ", "distance_to_the_next_valence_band_eV": 0.0}, "structure": {"cell": {"a": 7.034, "b": 12.199, "c": 7.246, "beta": 109.11}, "sites": [["Na", "2a", 0, 0, 0], ["Na", "4g", 0, 0.3382, 0], ["La", "2d", 0, 0.5, 0.5], ["Sc", "4h", 0, 0.1677, 0.5], ["Se", "4i", 0.2188, 0, 0.7277], ["Se", "8j", 0.2448, 0.1788, 0.2729]], "relaxed_in": "r²SCAN+rVV10", "starting_structure": "a calculated one from the Alexandria database"}, "ground_state": {"method": "r²SCAN+rVV10", "program": "dft", "energy_above_hull_meV_per_atom": 24, "magnetic_order": "none"}, "run_times": {"this_property": ["r²SCAN+rVV10 single point with band energies, 6 runs (12 atoms, 36 k-points): from 7 s (bands at 63 k-points) to 34 s (bands at 320 k-points) on 16 vCPUs, summing to 2.2 min.", "BoltzTraP2, band interpolation and Boltzmann transport (12 atoms, 6 bands, 701 irreducible k-points): 24 s on 4 vCPUs (AMD EPYC).", "Together these used 37 vCPU-minutes."]}}